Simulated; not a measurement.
{"formula": "BiVO4", "space_group": "I4_1/amd", "property": "a first look at the mean thermal expansion and, from orthorhombic up, each axis's", "method": {"name": "quasi-harmonic phonons in a learned potential, starting from the crystal as relaxed in r²SCAN", "program": "the learned potential PET-OMAD", "settings": {"potential": "PET-OMAD"}, "run_in": "PET-OMAD", "by_quantity": ["bulk modulus: PET-OMAD, Reuss's bound at 300 K, on a structure that the potential relaxed and DFT didn't", "Grüneisen parameter: PET-OMAD, quasi-harmonic to first order, on a structure that the potential relaxed and DFT didn't, at 300 K", "heat capacity: PET-OMAD, quasi-harmonic to first order, at constant pressure, on a structure that the potential relaxed and DFT didn't, at 300 K", "linear thermal expansion: PET-OMAD, quasi-harmonic to first order, on a structure that the potential relaxed and DFT didn't, at 300 K; a mean over directions"], "in_general": "The potential, not DFT, relaxes the crystal, whose phonons are calculated with it pulled and pushed. Grüneisen's relation gives the expansion, at the volume of 0 K. A potential's phonons can change erratically with strain. Which axis expands most is often wrong. The potential gives the forces and stresses. Our own scripts relax the crystal and take its compliance and force constants by finite differences, phonopy interpolates those, and the scripts sum over the modes.", "caveats": ["In our test PET-OMAD ranked the axes rightly for only 11 of 22 crystals. It leaves out electrons, spins, defects, melting and other changes of phase, and any anharmonicity beyond the modes' shift with strain.", "This first-order formula was chosen here over the full quasi-harmonic one because it matched measured expansions better, and this crystal may have been among those compared."]}, "caution": "Some of these results are doubtful; see the notes after them.", "values": {"mean_linear_thermal_expansion_at_300_K_by_a_learned_potential_in_10⁻⁶/K": 9.3, "mean_linear_thermal_expansion_from_300_to_1000_K_by_a_learned_potential_in_10⁻⁶/K": null, "mean_Grüneisen_parameter_at_300_K_by_a_learned_potential": 1.36, "thermal_pressure_coefficient_at_300_K_by_a_learned_potential_in_MPa/K": 3.09, "Reuss_bulk_modulus_at_300_K_by_a_learned_potential_in_GPa": "108.4 (and 113.8 at 0 K without vibrations)", "heat_capacity_at_constant_pressure_at_300_K_by_a_learned_potential_in_J/(K·mol_of_atoms)": 19.8, "thermal_expansion_along_a_at_300_K_by_a_learned_potential_in_10⁻⁶/K": 3.2, "thermal_expansion_along_b_at_300_K_by_a_learned_potential_in_10⁻⁶/K": 3.2, "thermal_expansion_along_c_at_300_K_by_a_learned_potential_in_10⁻⁶/K": 21.3}, "structure": {"origin_choice": 2, "cell": {"a": 7.303, "c": 6.441}, "sites": [["Bi", "4a", 0, 0.75, 0.125], ["V", "4b", 0, 0.25, 0.375], ["O", "16h", 0, 0.0689, 0.2059]], "relaxed_in": "r²SCAN", "starting_structure": "a measured one from the Crystallography Open Database"}, "notes_on_the_results": {"notes": ["Thermal expansion, quasi-harmonic to first order, in the learned potential PET-OMAD, which learned PBEsol. The potential itself relaxed the crystal, to 14.21 Å³ per atom, and every value here is for that structure, which DFT didn't relax. The phonons are on a dense mesh, with the crystal pulled and pushed a little. The axes are those of its cell in I4_1/amd, with a = 7.30 and c = 6.40 Å. The values along them are very unsure: the length of our pulls alone can part two equivalent directions by 10 × 10⁻⁶/K, as it did when hcp Zr was treated as orthorhombic. In our test PET-OMAD ranked the axes rightly for only 11 of 22 crystals. It leaves out electrons, spins, defects, melting and other changes of phase, and any anharmonicity beyond the modes' shift with strain.", "At 300 K the mean linear coefficient is 9.3 × 10⁻⁶/K: 3.2 across c and 21.3 along c. The mean coefficient is 7.0 at 100 K, 8.5 at 200 K, 9.7 at 400 K, 10.0 at 500 K and 10.3 at 700 K. By 1000 K its length along an axis has changed by over 1.7%, beyond which this first-order theory isn't trusted. At face value, and if the crystal stays solid, it gives an average of 10.2 from 300 to 1000 K, which isn't counted as a result. The modes and the stiffness are kept as at 0 K, so a real crystal's coefficient usually rises further when hot.", "At 300 K the coefficient is the mean Grüneisen parameter, 1.36, times the heat capacity, 2.28 J/(K cm³), over three times the bulk modulus, 111.2 GPa by Reuss's bound, all at the volume that zero-point motion gives at 0 K. The first two multiply to the thermal pressure coefficient, by which the pressure rises at fixed volume: 3.09 MPa/K.", "The lowest third of the modes, at 98 cm⁻¹ on average and with 48% of their kinetic energy on Bi, have a Grüneisen parameter of 2.28, and add 6.5 × 10⁻⁶/K to the mean coefficient. For the middle third (245 cm⁻¹, 84% on O) those are 0.68 and 1.7, and for the highest (649 cm⁻¹, 78% on O) 0.75 and 1.1.", "If the cell were held, the thermal pressure would grow by 2.50 across c and 6.12 along c, in MPa/K. The compliances that turn that into strain, at the volume of 0 K, are S₁₁ + S₁₂ = 5.48, S₁₃ = −1.71 and S₃₃ = 4.89 per TPa.", "Zero-point motion changes the static crystal's volume by +0.52%, and warming to 300 K by a further +0.63%. That takes the bulk modulus from the static crystal's 113.8 GPa to 108.4. The heat capacity at 300 K is 19.6 J/(K·mol of atoms) at constant volume, and 19.8 at constant pressure."], "on_the_method": {"caveats": ["The phonons are on a dense mesh, with the crystal pulled and pushed a little. The axes are those of its cell in I4_1/amd, with a = 7.30 and c = 6.40 Å. The values along them are very unsure: the length of our pulls alone can part two equivalent directions by 10 × 10⁻⁶/K, as it did when hcp Zr was treated as orthorhombic."]}}, "run_times": {"this_calculation": ["The learned potential PET-OMAD, relaxation (12 atoms): 8 s on 4 vCPUs (AMD EPYC).", "The learned potential PET-OMAD, relaxation, and quasi-harmonic phonons in supercells (12-atom unit cell): 73 s on 4 vCPUs (AMD EPYC).", "Together these used 5.4 vCPU-minutes."]}}